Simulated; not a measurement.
{"formula": "RaFeO2Br", "space_group": "Cmcm", "property": "magnetic ground state among collinear orders", "method": {"name": "r²SCAN+U (U = 2.5 eV on Fe)", "program": "dft", "known_error": "On oxides and halides with a U in our tests, it told rightly whether a magnet has a net moment or is an antiferromagnet in 158 of 184, missed measured ordered moments by 0.3 μB on average, and gave an order to 10 of 11 that really have none."}, "notes": ["The moments are spins alone, and a site's is that within a sphere whose radius is about 0.4 of its atom's shortest bond.", "The values with spin–orbit coupling rest on a further run, with no atom moved and the spins started along c. All the others leave it out.", "Nearly all the compounds of Ra from which the hull is built are copies of like elements' compounds, so a missing competing phase is likelier than usual.", "In our tests on oxides, the gap in r²SCAN with a U missed measured ones by 0.5 eV on average, and was about as often too wide as too narrow."], "caution": "Some of these results are doubtful; see the notes after them.", "structure": {"cell": {"a": 6.34, "b": 13.094, "c": 5.658}, "sites": [["Ra", "4c", 0, 0.1154, 0.25], ["Fe", "4c", 0, 0.5121, 0.25], ["O", "8e", 0.2894, 0, 0], ["Br", "4c", 0, 0.7239, 0.25]], "relaxed_in": "r²SCAN+U (U = 2.5 eV on Fe)", "starting_structure": "a guess, made by putting other elements into a known structure and scaling its cell"}, "values": {"magnetic_order": "antiferromagnetic", "kind_of_order_is_decided_in_this_method": false, "net_moment_μB_per_formula_unit": 0.0, "site_moments_μB": {"Fe": [3.86, -3.86], "O": [0.29, -0.29], "Br": [0.05, -0.05]}, "with_spin_orbit": {"sizes_of_spin_moments_μB": {"Fe": 3.86, "O": 0.29}}, "without_it_on_the_same_k_points": {"sizes_of_spin_moments_μB": {"Fe": 3.86, "O": 0.29}}, "list_of_orders": [{"order": "the ground state's order (spins opposed in none of the Fe–Fe pairs at 2.85 Å, none at 6.34 Å and all at 7.27 Å)", "energy_meV_per_magnetic_atom": -0.6}, {"order": "spins opposed in none of the Fe–Fe pairs at 2.85 Å, all at 6.34 Å and half at 7.27 Å", "energy_meV_per_magnetic_atom": -0.4}, {"order": "parallel spins", "energy_meV_per_magnetic_atom": 0}, {"order": "spins opposed in half of the Fe–Fe pairs at 2.85 Å, none at 6.34 Å and none at 7.27 Å", "energy_meV_per_magnetic_atom": 13.5}, {"order": "spins opposed in all of the Fe–Fe pairs at 2.85 Å, all at 6.34 Å and half at 7.27 Å", "energy_meV_per_magnetic_atom": 40}]}, "ground_state": {"method": "r²SCAN+U", "program": "dft", "energy_above_hull_meV_per_atom": 198}, "notes_on_the_results": {"notes": ["By their coarse meshes of k-points, the list's energies can be several meV off.", "The magnetic order is undecided, since the lowest states are too close to rank with confidence. One of them has a net moment of 5.0 μB per formula unit, and the values are for another. Spins are parallel out to 6.95 Å, and opposed in all of the Fe–Fe pairs at 7.27 Å and in all at 7.54 Å. The spins form alternating (010) layers, 6.5 Å apart.", "This is the lowest state found from ten collinear starts. The list's distances and energies, per Fe, are from rougher runs with fewer k-points, on the structure relaxed from parallel spins. With the full k-points, and relaxed only where that promised a gain, this state lies 0.6 meV per Fe below parallel spins. Relaxing this order promised next to no gain, so its structure is the one to which the parallel start relaxed. In the rougher runs, an opposed order at −0.4 meV per Fe has a gap in r²SCAN+U that is 0.07 eV wider than parallel spins'. The list leaves out further states, from +13.7 up."]}}